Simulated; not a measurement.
{"formula": "La2RuGa6", "space_group": "Fm-3m", "property": "plasma frequency and Fermi velocity", "method": {"name": "r²SCAN", "program": "The DFT code and BoltzTraP2 26.3.1", "known_error": "In our tests on 28 metals, its plasma frequencies missed the measured ones by 13% in the median and were mostly too high, most of all in the magnets Fe and FeSn, at 1.7 and 2.6 times the measured."}, "notes": ["BoltzTraP2 interpolated the bands from 120 irreducible k-points. The sums over the Fermi surface are at 300 K, without spin–orbit coupling. The plasma frequency is Drude's, unscreened. All electrons are taken to have one mean free path λ, which isn't calculated. Correlations that make electrons heavier are left out."], "values": {"plasma_frequency_eV": 3.55, "rms_fermi_velocity_1e5_m_per_s": 3.92, "resistivity_times_mean_free_path_1e-16_ohm_m2": 17.2}, "structure": {"cell": {"a": 8.955}, "sites": [["La", "8c", 0.25, 0.25, 0.25], ["Ru", "4a", 0, 0, 0], ["Ga", "24e", 0.2847, 0, 0]], "relaxed_in": "r²SCAN", "starting_structure": "a calculated one from the Alexandria database"}, "ground_state": {"method": "r²SCAN", "program": "dft", "energy_above_hull_meV_per_atom": 39, "magnetic_order": "none"}, "notes_on_the_results": {"notes": ["On their own k-mesh, these sums have 0.63 states per eV and atom at the Fermi level."]}, "run_times": {"this_property": ["r²SCAN single point with band energies, 3 runs (9 atoms, 7×7×7 k-mesh): from 11 s (bands at 22 k-points) to 21 s (bands at 120 k-points) on 4 vCPUs (AMD EPYC), summing to 45 s.", "r²SCAN single point with band energies, 2 runs (9 atoms, 7×7×7 k-mesh, bands at 320 k-points): 17 to 18 s each on 16 vCPUs (AMD EPYC).", "BoltzTraP2, band interpolation and Boltzmann transport, 3 runs (9 atoms, 5 bands): from 6 s (56 irreducible k-points) to 11 s (120 irreducible k-points) on 4 vCPUs (Intel Xeon), summing to 24 s.", "Together these used 14 vCPU-minutes."]}}